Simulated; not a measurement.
{"formula": "C12H15N5O8", "space_group": "P-1", "property": "relaxed structure and formation energy", "method": {"name": "r²SCAN+rVV10", "program": "dft", "known_error": "On molecular and organic crystals with hydrogen in our tests, none with a Hubbard U, it put 14 formation energies 0.1 eV per atom below their measured enthalpies, and made volumes 5% too small, on average. Its competing phases and elements may have used any of our builds. Put on one zero, their energies agreed within 0.13 meV per atom in nine of ten, but about one magnetic run in fifty ended in another state."}, "notes": ["The hull is built from a list of measured and predicted phases of these elements, in the same method. Most of those were relaxed by a learned potential and then loosely by DFT, which in a few left the potential's cell as it was.", "The formation energy leaves out zero-point energy, which matters with so much hydrogen, and in our tests those of compounds rich in N–H bonds lay 0.06 to 0.19 eV per atom below their measured enthalpies.", "The cohesive energy is relative to free atoms, and not to free molecules.", "An organic compound can lie far above the hull and still keep, since its bonds change only over high barriers.", "The groups are judged by their atoms' distances, and leave out bonds to metals.", "A label such as C1 counts that element's sites, in the structure's order.", "The formation energy is relative to graphite, H₂ molecules, O₂ molecules and N₂ molecules.", "Our list of phases has no other structure of this formula, so none was compared.", "In a crystal of molecules, the gap in r²SCAN+rVV10 was typically 35 to 45% narrower than by G₀W₀ in our tests."], "structure": {"cell": {"a": 7.891, "b": 8.873, "c": 11.54, "alpha": 112.08, "beta": 98.83, "gamma": 104.2}, "sites": [["C", "2i", 0.0214, 0.3908, 0.1412], ["C", "2i", 0.0555, 0.608, 0.7537], ["C", "2i", 0.1044, 0.126, 0.4076], ["C", "2i", 0.1686, 0.9123, 0.9851], ["C", "2i", 0.1803, 0.7543, 0.7689], ["C", "2i", 0.2617, 0.3434, 0.8485], ["C", "2i", 0.2639, 0.9105, 0.3518], ["C", "2i", 0.2713, 0.766, 0.6661], ["C", "2i", 0.3575, 0.3311, 0.7513], ["C", "2i", 0.4235, 0.5194, 0.3417], ["C", "2i", 0.4273, 0.6546, 0.9577], ["C", "2i", 0.4749, 0.476, 0.7583], ["H", "2i", -0.0243, 0.034, 0.339], ["H", "2i", 0.0177, 0.2297, 0.9567], ["H", "2i", 0.0128, 0.4921, 0.6641], ["H", "2i", 0.1192, 0.2566, 0.4197], ["H", "2i", 0.1166, 0.1212, 0.5013], ["H", "2i", 0.1317, 0.8122, 0.2988], ["H", "2i", 0.2408, 0.5187, 0.0208], ["H", "2i", 0.2399, 0.0742, 0.2648], ["H", "2i", 0.3037, 0.9248, 0.4511], ["H", "2i", 0.3335, 1.01, 0.8903], ["H", "2i", 0.3391, 0.2059, 0.6763], ["H", "2i", 0.3246, 0.6352, 0.5076], ["H", "2i", 0.3644, 0.8766, 0.3019], ["H", "2i", 0.3742, 0.1737, 0.4148], ["H", "2i", 0.3966, 0.2608, 0.1368], ["O", "2i", 0.1346, 0.5169, 0.1432], ["O", "2i", 0.1473, 0.2198, 0.8489], ["O", "2i", 0.2192, 0.0448, 0.0878], ["O", "2i", 0.2418, 0.6173, 0.5701], ["O", "2i", 0.3327, 0.376, 0.3278], ["O", "2i", 0.3637, 0.9061, 0.6779], ["O", "2i", 0.4408, 0.6648, 0.4317], ["O", "2i", 0.4604, 0.7952, 0.0493], ["N", "2i", 0.0429, 0.764, 0.9688], ["N", "2i", 0.2327, 0.9032, 0.8801], ["N", "2i", 0.2539, 0.0774, 0.3562], ["N", "2i", 0.3051, 0.5069, 0.9473], ["N", "2i", 0.492, 0.3673, 0.1418]], "relaxed_in": "r²SCAN+rVV10", "before_relaxation": {"source": "a measured one from the Crystallography Open Database", "space_group": "P-1", "cell": {"a": 8.111, "b": 8.95, "c": 11.68, "alpha": 112.37, "beta": 97.26, "gamma": 104.62}, "sites": [["C", "2i", 0.0178, 0.3844, 0.1408], ["C", "2i", 0.0592, 0.6138, 0.7553], ["C", "2i", 0.1144, 0.1228, 0.406], ["C", "2i", 0.1715, 0.9144, 0.9847], ["C", "2i", 0.1819, 0.7549, 0.7694], ["C", "2i", 0.2633, 0.3452, 0.8476], ["C", "2i", 0.2632, 0.9054, 0.3393], ["C", "2i", 0.2721, 0.7672, 0.6669], ["C", "2i", 0.3581, 0.3324, 0.7507], ["C", "2i", 0.422, 0.5178, 0.3413], ["C", "2i", 0.4281, 0.6537, 0.9579], ["C", "2i", 0.4745, 0.4744, 0.7582], ["H", "2i", 0.0012, 0.0377, 0.3511], ["H", "2i", 0.003, 0.23, 0.967], ["H", "2i", 0.0233, 0.5133, 0.6772], ["H", "2i", 0.1177, 0.2354, 0.4111], ["H", "2i", 0.1286, 0.1267, 0.4918], ["H", "2i", 0.1522, 0.8174, 0.2832], ["H", "2i", 0.246, 0.516, 0.011], ["H", "2i", 0.251, 0.073, 0.26], ["H", "2i", 0.2795, 0.9053, 0.4238], ["H", "2i", 0.316, 0.99, 0.891], ["H", "2i", 0.3389, 0.2247, 0.682], ["H", "2i", 0.346, 0.639, 0.515], ["H", "2i", 0.361, 0.8813, 0.3027], ["H", "2i", 0.367, 0.152, 0.402], ["H", "2i", 0.415, 0.284, 0.141], ["O", "2i", 0.1311, 0.5086, 0.1418], ["O", "2i", 0.1483, 0.2228, 0.847], ["O", "2i", 0.2202, 0.0441, 0.0862], ["O", "2i", 0.2432, 0.6225, 0.5704], ["O", "2i", 0.3312, 0.3761, 0.3256], ["O", "2i", 0.3663, 0.9055, 0.6794], ["O", "2i", 0.4409, 0.6633, 0.4312], ["O", "2i", 0.4608, 0.7915, 0.0494], ["N", "2i", 0.045, 0.7665, 0.9686], ["N", "2i", 0.2354, 0.9034, 0.8806], ["N", "2i", 0.2584, 0.0753, 0.3516], ["N", "2i", 0.3067, 0.5065, 0.9463], ["N", "2i", 0.4922, 0.3681, 0.1412]]}}, "values": {"formation_energy_eV_per_atom": -0.541, "energy_above_hull_meV_per_atom": 129, "cohesive_energy_eV_per_atom": 4.9, "band_gap_eV": 3.05, "gap_is_direct": false, "least_direct_gap_eV": 3.12, "density_g_per_cm3": 1.7, "volume_Å3_per_atom": 8.73, "magnetic_order": "none", "covalent_groups_of_non_metals_per_formula_unit": {"C5H4N2O4": 1, "C2H8N": 1, "C5H3N2O4": 1}, "dimensions_of_bonding": 0, "is_polar": false, "nearest_neighbours_Å": {"H–N": 1.03, "H–O": 1.07, "C–H": 1.08, "C–O": 1.22, "C–C": 1.35}, "neighbours": {"C1 and C6": "1 O at 1.24 Å, 1 N at 1.38 Å and 1 C at 1.43 to 1.44 Å", "C2 and C9": "1 H at 1.08 Å and 2 C at 1.35 to 1.44 Å (C–C–C 119°)", "C3 and C7": "3 H at 1.09 Å and 1 N at 1.48 to 1.49 Å", "C4 and C11": "1 O at 1.23 Å and 2 N at 1.37 Å", "C5 and C12": "2 C at 1.35 to 1.51 Å and 1 N at 1.36 Å", "C8 and C10": "2 O at 1.22 to 1.30 Å (126 to 127° apart) and 1 C at 1.50 to 1.51 Å", "H1, H3, H4, H5, H6, H9, H11 and H13": "1 C at 1.08 to 1.09 Å", "H2": "1 N at 1.04 Å, facing 1 O at 1.72 Å (N–H···O 171°)", "H7, H8, H10, H14 and H15": "1 N at 1.03 to 1.04 Å, facing 1 O at 1.75 to 1.93 Å (N–H···O 159 to 174°)", "H12": "2 O at 1.07 and 1.41 Å (177° apart)", "O1, O2, O3, O5, O6 and O8": "1 C at 1.22 to 1.24 Å", "O4": "1 H at 1.07 Å and 1 C at 1.30 Å", "O7": "1 C at 1.27 Å and 1 H at 1.41 Å", "N1, N2, N4 and N5": "1 H at 1.03 to 1.04 Å and 2 C at 1.36 to 1.38 Å (C–N–C 122 to 126°)", "N3": "2 H at 1.03 Å (107° apart) and 2 C at 1.48 and 1.49 Å (C–N–C 113°)"}, "lowest_mixture_of_other_formulas": [{"formula": "NH4HCO3", "space_group": "Pccn", "share_of_atoms": 0.562, "formation_energy_eV_per_atom": -0.965, "structure_is_from": "the Materials Project"}, {"formula": "C", "share_of_atoms": 0.228}, {"formula": "NH4CH2O2N", "space_group": "Ibam", "share_of_atoms": 0.172, "formation_energy_eV_per_atom": -0.731, "structure_is_from": "the Materials Project"}, {"formula": "N2", "space_group": "P4_2/mnm", "share_of_atoms": 0.037, "formation_energy_eV_per_atom": -0.047, "structure_is_from": "the Materials Project"}], "energy_above_that_mixture_meV_per_atom": 129}, "measured": ["Measured at 173 K: a = 8.111 Å, b = 8.950 Å, c = 11.680 Å, α = 112.37°, β = 97.26° and γ = 104.62° (Gerhardt et al., Acta Crystallographica C, 2012; COD 2018389). The relaxed volume is 5.0% smaller. In the measured cell, the relaxed fractional coordinates put every atom but H within 0.14 Å of its measured place, and every H within 0.31 Å. A measured place of H is often rough, above all where it was found with X-rays, which hardly see H and put it too near the atom that it is bonded to."], "notes_on_the_results": {"notes": ["DFT reaches this structure both by itself and after a learned potential has taken the relaxation's first steps. No distortion of lower symmetry was looked for, except any that an order of spins or orbitals brings, so the crystal may be unstable against one.", "The strongest bonds, judged by their lengths, form separate C₁₀H₇O₈N₄ and C₂H₈N groups, and the shortest contact between those is H–O at 1.72 Å. That joins two of one kind of part, and not parts of different kinds. Between atoms other than H it is O–N at 2.72 Å.", "No moments survive from a start with parallel spins.", "The band gap is indirect, from the zone-boundary point k = (0, 0.5, 0) to the zone-boundary point k = (0.5, 0, −0.5). The least direct gap lies at a point near k = (0.29, −0.66, 0.2). Here k is in the reciprocal axes of the conventional cell."]}, "run_times": {"relaxation_and_ground_state": ["The learned potential PET-MAD, first guess at the structure, which DFT may not use (80 atoms): 47 s on 4 vCPUs (AMD EPYC).", "r²SCAN+rVV10 single point, 2 runs (80 atoms, 18 k-points, spin-polarised): 25 to 36 s each on 16 vCPUs (Intel Xeon).", "r²SCAN+rVV10 relaxation, 3 runs (80 atoms): from 45 s (72 k-points, 2 steps) to 1.8 min (12 k-points, 11 steps) on 16 vCPUs (Intel Xeon), summing to 3.7 min.", "r²SCAN+rVV10 single point with band energies, 3 runs (80 atoms, 18 k-points): from 27 s (bands at 15 k-points) to 45 s (bands at 83 k-points) on 16 vCPUs (Intel Xeon), summing to 1.9 min.", "Together these used 1.8 vCPU-hours."]}}